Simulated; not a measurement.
{"formula": "C4H10CaN2O10", "space_group": "C2/c", "property": "effective masses", "method": {"name": "r²SCAN+rVV10 without spin–orbit coupling or phonons, as the bare bands' conductivity masses, averaged over each edge's carriers at 300 K", "program": "The DFT code and BoltzTraP2 26.3.1"}, "notes": ["A carrier's mass is the harmonic mean over directions.", "The distance to the next band is the least at one k-point, among the states within 0.1 eV of the edge.", "Values are capped at 50 mₑ. A heavier mass is only rough, and the interpolation's noise can make it far too light.", "Coordinates of k are in the reciprocal axes of the conventional cell.", "The remaining notes are on the crystal's structure and ground state.", "The gap in r²SCAN+rVV10 is typically 20 to 30% too narrow, by our tests."], "caution": "Some of these results are doubtful; see the notes after them.", "structure": {"cell": {"a": 12.095, "b": 8.066, "c": 10.268, "beta": 102.83}, "sites": [["Ca", "4e", 0, 0.1872, 0.25], ["C", "8f", 0.033, 0.4206, 0.5236], ["C", "8f", 0.1501, 0.4214, 0.4933], ["O", "8f", 0.0288, 0.2833, 0.0446], ["O", "8f", 0.0785, 0.0582, 0.878], ["O", "8f", 0.1374, 0.3851, 0.3539], ["O", "8f", 0.164, -0.0032, 0.2195], ["O", "8f", 0.1882, 0.2437, 0.818], ["N", "8f", 0.1451, 0.1059, 0.8047], ["H", "8f", 0.0416, 0.4082, 0.6317], ["H", "8f", 0.0529, 0.2072, -0.0188], ["H", "8f", 0.1883, 0.4564, 0.0148], ["H", "8f", 0.2034, 0.3278, 0.5541], ["H", "8f", 0.205, 0.4246, 0.326]], "relaxed_in": "r²SCAN+rVV10", "starting_structure": "a measured one from the Crystallography Open Database"}, "values": {"electron_mass_mₑ": 7.2, "electron_masses_by_direction_mₑ": {"along c": 3.8, "normal to the bc plane": 12, "along b": 13}, "electron_density_of_states_mass_mₑ": 6.7, "effective_density_of_conduction_states_at_300_K_per_cm3": 4.4e+20, "conduction_bottom_at": "zone-boundary point k = (1, 0, 0)", "distance_to_the_next_conduction_band_eV": 0.01, "hole_mass_mₑ": 13, "hole_masses_by_direction_mₑ": {"along b": 5.9, "along c": 20, "normal to the bc plane": "over 50"}, "hole_density_of_states_mass_mₑ": 12, "effective_density_of_valence_states_at_300_K_per_cm3": 1.1e+21, "valence_top_at": "zone-boundary point k = (0.5, 0.5, 0)", "distance_to_the_next_valence_band_eV": 0.0}, "ground_state": {"method": "r²SCAN+rVV10", "program": "dft", "energy_above_hull_meV_per_atom": 467, "magnetic_order": "none"}, "notes_on_the_results": {"notes": ["Holes, whose edge lies at the zone-boundary point k = (0.5, 0.5, 0): 5.91 mₑ along b, 19.6 along c and 100 normal to the bc plane, with a harmonic mean of 13.0. Their density-of-states mass, with all bands and valleys, is 12.3 mₑ. At the edge's own wavevector, the next band lies 0.08 eV lower. Among the states within 0.1 eV of the edge, that vertical distance falls to zero.", "The remaining notes are on the crystal's structure and ground state.", "Its volume ends 8% smaller than in the measured structure from which it began. The calculation leaves out thermal and zero-point expansion."], "on_the_method": {"known_error": "We have no test on bands as narrow as its electrons' and holes', whose masses depend strongly on the functional, and whose real carriers often hop as small polarons."}}, "run_times": {"this_property": ["r²SCAN+rVV10 single point with band energies, 5 runs (54 atoms, 24 k-points): from 17 s (bands at 39 k-points) to 69 s (bands at 320 k-points) on 16 vCPUs (AMD EPYC), summing to 3.7 min.", "BoltzTraP2, band interpolation and Boltzmann transport (54 atoms, 12 bands, 305 irreducible k-points): 9 s on 4 vCPUs (AMD EPYC).", "Together these used 60 vCPU-minutes."]}}